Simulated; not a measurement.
{"formula": "Pd5AgSi", "space_group": "P4/mmm", "property": "Bader charges", "method": {"name": "r²SCAN, with Bader's analysis of the density", "program": "our DFT code", "known_error": "In our tests on over 100 crystals, our DFT code's and VASP's mean charges of an element differed by 0.01 e in the median, and by about 0.3 e at most, in perchlorates, where our DFT code's match a calculation with all the electrons."}, "notes": ["Sites are numbered by element in the order of the structure's list, and are given only where an element's atoms differ by 0.05 e or more.", "A Bader charge is not an oxidation state: in a salt it's usually smaller, and in an alloy it also counts how the atoms share the space.", "Our own script averages the atoms' charges, and gives any maximum of the density on a bond between two like atoms of a non-metal or metalloid to those atoms.", "Electrons between the atoms, as in an electride, count as an atom's unless the density has a maximum there."], "structure": {"cell": {"a": 3.948, "c": 6.913}, "sites": [["Pd", "1a", 0, 0, 0], ["Pd", "4i", 0, 0.5, 0.2968], ["Ag", "1c", 0.5, 0.5, 0], ["Si", "1b", 0, 0, 0.5]], "relaxed_in": "r²SCAN", "starting_structure": "a calculated one from the Alexandria database"}, "values": {"mean_charges_e": {"Pd": -0.25, "Ag": 0.14, "Si": 1.11}, "charges_of_unlike_sites_e": {"Pd1": -0.15, "Pd2": -0.27}, "mean_basin_volumes_Å3": {"Pd": 16.6, "Ag": 15.4, "Si": 9.4}}, "ground_state": {"method": "r²SCAN", "program": "our DFT code", "energy_above_hull_meV_per_atom": 21, "magnetic_order": "none"}, "run_times": {"this_property": ["Our DFT code, r²SCAN single point with Bader charges (7 atoms, 810 k-points): 18 s on 4 vCPUs (AMD EPYC)."]}}